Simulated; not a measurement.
{"formula": "TiZnGa2", "space_group": "P4/mmm", "property": "electric field gradients and quadrupole couplings", "method": {"name": "r²SCAN", "program": "dft", "known_error": "In our tests on 74 crystals, 83 quadrupole couplings of various elements lay typically 10% from the measured ones, and within 25% four times in five, though small ones can be far off."}, "notes": ["The gradients are for atoms at rest. Vzz is the tensor's principal value of largest size. A coupling is the size of eQVzz/h, for the isotope's tabulated quadrupole moment Q (Stone, IAEA, INDC(NDS)-0833, 2021)."], "caution": "Some of these results are doubtful; see the notes after them.", "values": {"sites": {"Ti": {"Vzz_1e21_V_per_m2": 0.46, "asymmetry": 0.0, "isotope": "49Ti", "quadrupole_coupling_size_MHz": 2.75, "highest_NQR_line_MHz": 0.589}, "Zn": {"Vzz_1e21_V_per_m2": 4.31, "asymmetry": 0.0, "isotope": "67Zn", "quadrupole_coupling_size_MHz": 12.7, "highest_NQR_line_MHz": 3.81}, "Ga": {"Vzz_1e21_V_per_m2": 7.57, "asymmetry": 0.36, "Vzz_axis": "at right angles to c", "isotope": "69Ga", "quadrupole_coupling_size_MHz": 31.3, "highest_NQR_line_MHz": 16.0}}}, "structure": {"cell": {"a": 3.929, "c": 3.847}, "sites": [["Ti", "1a", 0, 0, 0], ["Zn", "1c", 0.5, 0.5, 0], ["Ga", "2e", 0, 0.5, 0.5]], "relaxed_in": "r²SCAN", "starting_structure": "a calculated one from the Materials Project"}, "ground_state": {"method": "r²SCAN", "program": "dft", "energy_above_hull_meV_per_atom": 0, "magnetic_order": "none"}, "notes_on_the_results": {"notes": ["By Löwdin's projections, Ga's p orbital along the axis of Vzz holds 0.76 electrons, and the two across it 0.92 each on average. These counts move charge from anions to cations, so they compare only between sites with like neighbours, and to about 0.03 electron. In our tests an imbalance of under 0.2 electron followed the gradient poorly.", "At Ti and Zn, a coarser mesh of k-points may change the gradient by up to a quarter, or by 0.04 × 10²¹ V/m² where it is small."]}, "run_times": {"this_property": ["r²SCAN single point with electric field gradients (4 atoms, 16,464 k-points): 16 s on 16 vCPUs (AMD EPYC).", "r²SCAN single point with electric field gradients (4 atoms, 6,656 k-points): 23 s on 4 vCPUs (AMD EPYC).", "r²SCAN single point (4 atoms, 3,528 k-points): 23 s on 4 vCPUs (AMD EPYC).", "Together these used 7.3 vCPU-minutes."]}}